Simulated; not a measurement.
{"formula": "RbCaSb", "space_group": "P4/nmm", "property": "infrared spectrum", "method": {"name": "r²SCAN+rVV10, from the harmonic vibrations at Γ and the Born charges, with the response to a field in r²SCAN", "program": "dft", "known_error": "In our tests of r²SCAN on 200 measured infrared and Raman lines of 41 crystals, half of the frequencies were within 1.6% and nine in ten within 7%, soft ones worst, but no intensity was compared with a measurement."}, "notes": ["By symmetry, the optical modes are 2A1g + B1g + 3Eg, seen in Raman spectra alone; and 2A2u + 2Eu, seen in infrared spectra alone.", "Only a few kinds of bond are examined in naming a mode's motion, so it may also stretch others.", "The lines are at their harmonic, transverse frequencies. Stability away from Γ wasn't calculated. Intensities are areas, averaged over directions and for a mole of the formula as it's written. A relative one has the largest as 100, and is null where symmetry forbids the line. Brackets give the direction of the field that is absorbed. Only the main shares of the kinetic energy are given.", "The values leave out spin–orbit coupling.", "The remaining notes are on the crystal's structure and ground state.", "The gap in r²SCAN+rVV10 is typically 20 to 30% too narrow, by our tests."], "values": {"infrared_active_lines": 4, "strongest_line_cm-1": 171, "its_intensity_km_per_mol": 270, "total_intensity_km_per_mol": 386, "highest_polar_longitudinal_frequency_cm-1": 199, "lines": [{"frequency_cm-1": 50, "symmetry": "Eu (⊥ c)", "relative_intensity": 16, "raman_active": false, "kinetic_energy": "Rb 65%, Sb 27%"}, {"frequency_cm-1": 54, "symmetry": "Eg", "relative_intensity": null, "raman_active": true, "kinetic_energy": "Rb 99%"}, {"frequency_cm-1": 77, "symmetry": "A1g", "relative_intensity": null, "raman_active": true, "kinetic_energy": "Rb 99%"}, {"frequency_cm-1": 83, "symmetry": "Eg", "relative_intensity": null, "raman_active": true, "kinetic_energy": "Sb 94%"}, {"frequency_cm-1": 85, "symmetry": "A2u (∥ c)", "relative_intensity": 17, "raman_active": false, "kinetic_energy": "Rb 63%, Sb 35%"}, {"frequency_cm-1": 101, "symmetry": "A1g", "relative_intensity": null, "raman_active": true, "kinetic_energy": "Sb 99%"}, {"frequency_cm-1": 136, "symmetry": "B1g", "relative_intensity": null, "raman_active": true, "kinetic_energy": "Ca 100%", "motion": "stretches Ca–Sb"}, {"frequency_cm-1": 171, "symmetry": "Eu (⊥ c)", "relative_intensity": 100, "raman_active": false, "kinetic_energy": "Ca 77%, Sb 23%", "motion": "stretches Ca–Sb"}, {"frequency_cm-1": 188, "symmetry": "A2u (∥ c)", "relative_intensity": 10, "raman_active": false, "kinetic_energy": "Ca 82%, Sb 16%", "motion": "stretches Ca–Sb"}, {"frequency_cm-1": 204, "symmetry": "Eg", "relative_intensity": null, "raman_active": true, "kinetic_energy": "Ca 94%", "motion": "stretches Ca–Sb"}]}, "structure": {"origin_choice": 2, "cell": {"a": 5.354, "c": 8.433}, "sites": [["Rb", "2c", 0.25, 0.25, 0.365], ["Ca", "2a", 0.75, 0.25, 0], ["Sb", "2c", 0.25, 0.25, 0.803]], "relaxed_in": "r²SCAN+rVV10", "starting_structure": "a calculated one from the Materials Project"}, "ground_state": {"method": "r²SCAN+rVV10", "program": "dft", "energy_above_hull_meV_per_atom": 0, "magnetic_order": "none"}, "notes_on_the_results": {"notes": ["The Born charges, as means over directions and each element's atoms, are 1.16 for Rb, 1.45 for Ca and −2.62 for Sb. A line's dipole needn't follow from the mean Born charges, since their principal values run from 0.76 to 1.80 for Ca."]}, "run_times": {"this_property": ["r²SCAN+rVV10 finite-difference Γ-point phonons with their ground state (6 atoms, 64 k-points): 22 s on 16 vCPUs (AMD EPYC).", "r²SCAN DFPT permittivity and Born charges with their ground state (6 atoms, 64 k-points, further k-points of its own for the field's response): 26 s on 4 vCPUs (AMD EPYC).", "Together these used 7.6 vCPU-minutes."]}}